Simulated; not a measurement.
{"formula": "In2O3", "crystal": "In2O3", "space_group": "Ia-3", "property": "how much a point defect lowers the lattice thermal conductivity", "of": {"defect": "Al on In's site", "site": "8a (0, 0, 0)", "charge": 2, "unpaired_electrons": 0, "guest's_distance_from_that_site_in_r²SCAN_Å": 0.24, "masses_amu": {"Al": 27.0, "In": 114.8}, "1e20_per_cm3_as_percent_of_the_atoms": 0.13}, "series": ["Defects on In's site in In2O3, at a charge of +2, as scatterers of heat", "Al on In's site in In2O3, at each charge, as a scatterer of heat", "Al on In's site in different crystals, at a charge of +2, as a scatterer of heat"], "method": {"programs": "VASP 6.6.1 for the forces, phono3py 4.13 for three-phonon scattering and the Boltzmann equation, FourPhonon 1.3 for four-phonon scattering, and our own scripts for the sum over the three lowest branches, isotope scattering (by Tamura's formula), relaxations, force constants and T-matrix", "steps": ["The defect's spin and starting structure were taken from a separate search of ours in VASP, among several structures.", "It was relaxed in r²SCAN in supercells of 80 and 160 sites, and from r²SCAN's structure in HSE06 and in PBEsol in 80, each at that method's own lattice constants, in a uniform background charge. Its distances and stretching constants are given for the large supercell in r²SCAN, and for the small one in the other two.", "In each of those, force constants were calculated for the guest and its first neighbours, and for any far-moved or spin-bearing atoms and their neighbours, by moves of ±0.02 Å, with symmetry used for equivalent atoms. In r²SCAN's small supercell that was done for the nearest 15 atoms, out to about the second neighbours, and every method takes the outer ones' part from there. In r²SCAN's large supercell it was also done for 5 atoms at the ends of the bonds beyond those that the strain weakens most, and every method takes their part from there. HSE06 and PBEsol take the change from the small supercell to the large one from r²SCAN. Further out, to about 9 Å, the change in the force constants comes from the defect's strain and the pure crystal's third-order constants.", "Each phonon's rate of scattering is the T-matrix's, which holds to all orders for one defect in an endless crystal (after Mingo and others, 2010). It's averaged over the defect's orientations, multiplied by the concentration, and added to the phonon's other rates. A rate that is given for a frequency is a weighted mean over the phonons within about 12% of it, each scaled to it as the fourth power (or within about 20% and as the square, for the pure crystal's). So near a sharp resonance it can be far from the rate at that very frequency. Mass and bonds interfere, so their separate parts don't add up to the whole. A resonance here is a frequency at which one scattering channel's phase shift rises through an odd multiple of π/2, where that channel scatters as strongly as it can. It may be sharp or very broad, and is counted only if the shift goes on by at least 0.1π before it falls back. The shifts are found with the crystal's spectrum smoothed over about 0.2% of its highest frequency, so a resonance that needs a sharper feature of that spectrum, such as a flat band's edge, isn't counted. In 200 tests on coarser grids of frequencies and wavevectors, 96% gave the same result within 3%. In the others the lowest resonance moved by up to 60%, or was found on only one grid.", "The pure crystal was relaxed in each method, at 0 K and with no thermal expansion. HSE06's was relaxed in r²SCAN with the hybrid's change in the forces and stress added, as found in a supercell of 80 atoms.", "Its harmonic force constants come from moving each atom by ±0.02 Å, in r²SCAN in a supercell of 160 atoms. HSE06's and PBEsol's are those, plus the method's own difference from r²SCAN in 80 atoms. Each supercell has one k-point, away from Γ, and a cutoff of 420 eV. The dipoles' long-range part has VASP's Born charges in PBEsol, and the electronic permittivity in r²SCAN from our DFT code. It's multiplied by 1.06 in HSE06 and 0.88 in PBEsol, as fitted to their distant force constants.", "Its third- and fourth-order constants were fitted to the forces in small, randomly shaken supercells, in r²SCAN and in PBEsol. HSE06 has no fit of its own. It takes r²SCAN's, with the third order multiplied by 1.03, the ratio of the two methods' cubic forces in one shaken supercell.", "The conductivity is the lattice's alone, with three-phonon, four-phonon and natural isotope scattering, and is a mean over directions unless one is named. Relaxation times were summed over a mesh of 343 wavevectors, except in the three lowest branches, which our own script summed over 6,000 distinct ones that crowd towards Γ. There the three- and four-phonon rates are interpolated, with the three-phonon ones near Γ calculated on meshes two and four times as fine. For longer waves than were calculated, both are taken to fall as the square of the frequency. What the full solution of the Boltzmann equation adds to the relaxation times' result was taken from a mesh of 125 wavevectors, and the tunnelling between branches was added."], "known_error": "This method missed our pass mark against measurements at 300 K. For 11 impurities that give few free carriers, r²SCAN's added thermal resistivity is typically off by a factor of 1.6, either way, where the mark was 1.5. The worst three are off by 2.5 to 3, and the conductivity itself typically by 22%. Of 21 pairs of their samples that differ clearly, 15 are in the right order. A twelfth impurity gave no result. No oxide is in that check. It's much worse for dopants that give free carriers. For five in Si, 3C-SiC and GaN, the measured added resistivity is typically four times r²SCAN's, and can be far more, probably because the carriers' own scattering is left out. So these values aren't those of a crystal with that many free carriers. The change in the force constants is cut off beyond the nearest atoms, in every method alike. Against r²SCAN's own forces for a frozen sound wave, on ten dopants, that put the bonds' part of the scattering off by about 10% in the middle of the acoustic band, and by a typical factor of 1.5 (2.7 at worst) at the lowest frequencies tested, either way. Against published calculations of 12 defects, r²SCAN's added resistivity is within 40% for nine. For three shallow dopants it's about two to four times smaller than theirs, which we haven't explained."}, "results": {"r²SCAN": {"mean_conductivity_at_300_K_without_free_carriers_W_per_m_K": {"pure": 12.9, "1e17 per cm³": 12.9, "1e18 per cm³": 12.8, "1e19 per cm³": 12.3, "1e20 per cm³": 9.36, "1e21 per cm³": 4.74}, "defects_per_cm3_that_lower_it_by": {"a tenth": 2.4e+19, "half": 4e+20}, "with_1e20_defects_per_cm3": {"fall_at_300_K_percent": 27, "added_thermal_resistivity_at_300_K_m_K_per_kW": 29, "conductivity_at_300_K_with_part_of_the_scattering_W_per_m_K": {"the change of mass alone": 12.3, "the change of the bonds alone": 9.42}, "other_conductivities_W_per_m_K": {"at 200 K": {"pure": 22.4, "with_defects": 13.7}, "at 400 K": {"pure": 9.29, "with_defects": 7.35}, "at 600 K": {"pure": 6.12, "with_defects": 5.27}, "with boundaries that limit free paths to 20 nm, at 300 K": {"pure": 3.85, "with_defects": 3.19}, "with boundaries that limit free paths to 100 nm, at 300 K": {"pure": 6.41, "with_defects": 4.76}, "with boundaries that limit free paths to 1000 nm, at 300 K": {"pure": 10.1, "with_defects": 7.13}}, "below_which_half_of_the_heat_is_carried_by_relaxation_times_at_300_K": {"frequency_THz": {"pure": 1.6}, "free_path_nm": {"pure": 140}}, "mean_scattering_rates_of_phonons_at_300_K_per_ns": {"0.5 THz": {"by_the_defects": 0.14, "by_their_mass_alone": 0.0089, "by_their_bonds_alone": 0.13, "in_the_pure_crystal": 4.0}, "1 THz": {"by_the_defects": 2.7, "by_their_mass_alone": 0.13, "by_their_bonds_alone": 2.6, "in_the_pure_crystal": 14}, "1.5 THz": {"by_the_defects": 21, "by_their_mass_alone": 0.64, "by_their_bonds_alone": 22, "in_the_pure_crystal": 30}, "2 THz": {"by_the_defects": 77, "by_their_mass_alone": 2.0, "by_their_bonds_alone": 80, "in_the_pure_crystal": 52}, "3 THz": {"by_the_defects": 89, "by_their_mass_alone": 16, "by_their_bonds_alone": 93, "in_the_pure_crystal": 110}, "4 THz": {"by_the_defects": 110, "by_their_mass_alone": 28, "by_their_bonds_alone": 100, "in_the_pure_crystal": 190}}}, "lowest_resonance": {"frequency_THz": 2.2}, "the_guest's_neighbours": [{"to": "1 O", "distance_Å": 1.84, "stretching_constant_eV_per_Å2": 8.1}, {"to": "1 O", "distance_Å": 1.85, "stretching_constant_eV_per_Å2": 7.3}, {"to": "1 O", "distance_Å": 1.87, "stretching_constant_eV_per_Å2": 8.7}, {"to": "1 O", "distance_Å": 1.99, "stretching_constant_eV_per_Å2": 0.7}, {"to": "1 O", "distance_Å": 2.03, "stretching_constant_eV_per_Å2": -0.3}, {"to": "1 O", "stretching_constant_eV_per_Å2": 0.3}], "In's_neighbours_in_the_pure_crystal": [{"to": "6 O", "distance_Å": 2.19, "stretching_constant_eV_per_Å2": 4.3}], "principal_stiffnesses_against_moving_that_atom_alone_eV_per_Å2": {"Al": [8.3, 19.1, 24.7], "In in the pure crystal": [10.5, 19.1, 19.1]}}, "HSE06": {"mean_conductivity_at_300_K_without_free_carriers_W_per_m_K": {"pure": 12.3, "1e17 per cm³": 12.3, "1e18 per cm³": 12.0, "1e19 per cm³": 10.6, "1e20 per cm³": 6.88, "1e21 per cm³": 2.74}, "defects_per_cm3_that_lower_it_by": {"a tenth": 6e+18, "half": 1.4e+20}, "with_1e20_defects_per_cm3": {"fall_at_300_K_percent": 44, "added_thermal_resistivity_at_300_K_m_K_per_kW": 64, "conductivity_at_300_K_with_part_of_the_scattering_W_per_m_K": {"the change of mass alone": 11.8, "the change of the bonds alone": 7.03}, "other_conductivities_W_per_m_K": {"at 200 K": {"pure": 21.1, "with_defects": 8.96}, "at 400 K": {"pure": 8.93, "with_defects": 5.71}, "at 600 K": {"pure": 5.99, "with_defects": 4.39}, "with boundaries that limit free paths to 20 nm, at 300 K": {"pure": 3.85, "with_defects": 3.2}, "with boundaries that limit free paths to 100 nm, at 300 K": {"pure": 6.29, "with_defects": 4.44}, "with boundaries that limit free paths to 1000 nm, at 300 K": {"pure": 9.77, "with_defects": 5.62}}, "below_which_half_of_the_heat_is_carried_by_relaxation_times_at_300_K": {"frequency_THz": {"pure": 1.6}, "free_path_nm": {"pure": 130}}, "mean_scattering_rates_of_phonons_at_300_K_per_ns": {"0.5 THz": {"by_the_defects": 4.1, "by_their_mass_alone": 0.0084, "by_their_bonds_alone": 4.3, "in_the_pure_crystal": 4.2}, "1 THz": {"by_the_defects": 360, "by_their_mass_alone": 0.13, "by_their_bonds_alone": 310, "in_the_pure_crystal": 14}, "1.5 THz": {"by_the_defects": 48, "by_their_mass_alone": 0.6, "by_their_bonds_alone": 39, "in_the_pure_crystal": 32}, "2 THz": {"by_the_defects": 33, "by_their_mass_alone": 1.9, "by_their_bonds_alone": 30, "in_the_pure_crystal": 55}, "3 THz": {"by_the_defects": 87, "by_their_mass_alone": 15, "by_their_bonds_alone": 96, "in_the_pure_crystal": 120}, "4 THz": {"by_the_defects": 110, "by_their_mass_alone": 26, "by_their_bonds_alone": 100, "in_the_pure_crystal": 210}}}, "lowest_resonance": {"frequency_THz": 0.96}, "the_guest's_neighbours": [{"to": "1 O", "distance_Å": 1.83, "stretching_constant_eV_per_Å2": 8.1}, {"to": "1 O", "distance_Å": 1.85, "stretching_constant_eV_per_Å2": 7.3}, {"to": "1 O", "distance_Å": 1.86, "stretching_constant_eV_per_Å2": 9.3}, {"to": "1 O", "distance_Å": 2.0, "stretching_constant_eV_per_Å2": 0.1}, {"to": "1 O", "distance_Å": 2.04, "stretching_constant_eV_per_Å2": -0.7}, {"to": "1 O", "stretching_constant_eV_per_Å2": -0.4}], "In's_neighbours_in_the_pure_crystal": [{"to": "6 O", "distance_Å": 2.18, "stretching_constant_eV_per_Å2": 4.2}], "principal_stiffnesses_against_moving_that_atom_alone_eV_per_Å2": {"Al": [7.7, 19.2, 25.3], "In in the pure crystal": [10.6, 19.2, 19.2]}}, "PBEsol": {"mean_conductivity_at_300_K_without_free_carriers_W_per_m_K": {"pure": 12.2, "1e17 per cm³": 12.2, "1e18 per cm³": 12.1, "1e19 per cm³": 11.6, "1e20 per cm³": 8.68, "1e21 per cm³": 4.32}, "defects_per_cm3_that_lower_it_by": {"a tenth": 2.2e+19, "half": 3.6e+20}, "with_1e20_defects_per_cm3": {"fall_at_300_K_percent": 29, "added_thermal_resistivity_at_300_K_m_K_per_kW": 33, "conductivity_at_300_K_with_part_of_the_scattering_W_per_m_K": {"the change of mass alone": 11.7, "the change of the bonds alone": 8.75}, "other_conductivities_W_per_m_K": {"at 200 K": {"pure": 21.1, "with_defects": 12.5}, "at 400 K": {"pure": 8.81, "with_defects": 6.85}, "at 600 K": {"pure": 5.85, "with_defects": 4.97}, "with boundaries that limit free paths to 20 nm, at 300 K": {"pure": 3.67, "with_defects": 3.03}, "with boundaries that limit free paths to 100 nm, at 300 K": {"pure": 6.1, "with_defects": 4.48}, "with boundaries that limit free paths to 1000 nm, at 300 K": {"pure": 9.62, "with_defects": 6.61}}, "below_which_half_of_the_heat_is_carried_by_relaxation_times_at_300_K": {"frequency_THz": {"pure": 1.5}, "free_path_nm": {"pure": 130}}, "mean_scattering_rates_of_phonons_at_300_K_per_ns": {"0.5 THz": {"by_the_defects": 0.19, "by_their_mass_alone": 0.0097, "by_their_bonds_alone": 0.18, "in_the_pure_crystal": 4.2}, "1 THz": {"by_the_defects": 3.9, "by_their_mass_alone": 0.15, "by_their_bonds_alone": 3.8, "in_the_pure_crystal": 14}, "1.5 THz": {"by_the_defects": 34, "by_their_mass_alone": 0.7, "by_their_bonds_alone": 36, "in_the_pure_crystal": 31}, "2 THz": {"by_the_defects": 81, "by_their_mass_alone": 2.2, "by_their_bonds_alone": 80, "in_the_pure_crystal": 56}, "3 THz": {"by_the_defects": 91, "by_their_mass_alone": 16, "by_their_bonds_alone": 92, "in_the_pure_crystal": 120}, "4 THz": {"by_the_defects": 110, "by_their_mass_alone": 33, "by_their_bonds_alone": 100, "in_the_pure_crystal": 190}}}, "lowest_resonance": {"frequency_THz": 2.0}, "the_guest's_neighbours": [{"to": "1 O", "distance_Å": 1.85, "stretching_constant_eV_per_Å2": 7.7}, {"to": "1 O", "distance_Å": 1.86, "stretching_constant_eV_per_Å2": 6.8}, {"to": "1 O", "distance_Å": 1.89, "stretching_constant_eV_per_Å2": 8.0}, {"to": "1 O", "distance_Å": 2.0, "stretching_constant_eV_per_Å2": 0.9}, {"to": "1 O", "distance_Å": 2.03, "stretching_constant_eV_per_Å2": 0.2}, {"to": "1 O", "stretching_constant_eV_per_Å2": 0.7}], "In's_neighbours_in_the_pure_crystal": [{"to": "6 O", "distance_Å": 2.19, "stretching_constant_eV_per_Å2": 4.2}], "principal_stiffnesses_against_moving_that_atom_alone_eV_per_Å2": {"Al": [8.2, 17.8, 23.0], "In in the pure crystal": [9.8, 18.2, 18.2]}}}, "structure": {"host": {"cell_in_Å": {"r²SCAN": {"a": 10.176}, "HSE06": {"a": 10.151}, "PBEsol": {"a": 10.17}}, "sites_in_r²SCAN": [["In", "8a", 0.0, 0.0, 0.0], ["In", "24d", 0.2838, 0.0, 0.25], ["O", "48e", 0.0954, 0.1402, 0.6321]], "starting_structure": "a measured one from the Crystallography Open Database"}, "the_guest's_place_in_r²SCAN_as_fractions_of_the_cell": [0.003, 0.008, 0.022], "nearby_atoms_in_r²SCAN_in_Å_from_the_guest_with_x_along_a_and_y_in_the_plane_of_a_and_b": [["Al", 0.0, 0.0, 0.0], ["O", -0.88, 1.27, 1.0], ["O", 1.28, -0.94, 0.95], ["O", -0.08, -0.77, -1.71], ["O", -1.33, -1.31, 0.7], ["O", 1.28, 1.22, -0.99], ["O", -1.07, 0.4, -1.73], ["In", -2.22, -0.12, 2.33], ["In", -0.03, -2.6, 1.95], ["In", -2.58, 2.14, -0.1], ["In", 2.11, 0.04, -2.7], ["In", 0.03, 2.48, -2.4], ["In", 2.65, -2.35, -0.09], ["In", -0.02, 2.45, 2.65], ["In", 2.84, -0.05, 2.3]]}, "notes": {"on all the methods": ["These values are for this defect alone, spread at random, with no clusters or precipitates. The higher concentrations may be far more than the crystal can dissolve.", "A charged defect comes with free carriers or with other defects that balance its charge, and their own scattering is left out, as is any heat that carriers conduct. For a shallow dopant, the free carriers can scatter more than the dopant does.", "The charge's pull on the ions is included only within the supercell. In 16 tests in r²SCAN, carrying it on to 11 Å by Coulomb's law typically raised the added resistivity by about 10% (from −4 to +21%), so it's probably a little low here, unless other charges screen that pull. The rates at the lowest frequencies typically rose by half, and at most nearly threefold, while some others fell. In 56 more tests it moved the lowest resonance by over 10% in about a tenth, and at most by a factor of two.", "Spin–orbit coupling is left out.", "In r²SCAN, the added resistivity at 1e20 per cm³ changes by 3.4% without the finest mesh of wavevectors, by relaxation times, and by 0.39% if the second neighbours' own force constants come from the strain alone.", "The pure crystal's own force constants and scattering rates were calculated once beforehand, in 3,267 core-hours, which the runs below leave out.", "VASP prints its BRMIX warning once in a charged cell's first, rough run, since that starts from neutral atoms' density. That one is harmless."], "on HSE06": ["An atom beside the defect is held so loosely that it would move by 0.31 Å (root mean square) along its softest direction at 300 K, against 0.07 Å in the pure crystal. Harmonic force constants describe that poorly, so these values are rough."], "on PBEsol": ["An atom beside the defect is held so loosely that it would move by 0.15 Å (root mean square) along its softest direction at 300 K, against 0.08 Å in the pure crystal. Harmonic force constants describe that poorly, so these values are rough."]}, "run_times": ["r²SCAN relaxation in VASP (80 atoms): 1,110 s on 16 vCPUs (AMD EPYC).", "r²SCAN force constants in VASP, 5 runs (80 atoms): 1,561 to 2,151 s each on 16 vCPUs (AMD EPYC).", "the change in the force constants, and the supercell's stability, 10 runs: 2 to 3 s each on 4 vCPUs (AMD EPYC, Intel Xeon).", "r²SCAN relaxation in VASP, 2 runs (160 atoms): 480 to 2,095 s each on 32 vCPUs (AMD EPYC).", "r²SCAN force constants in VASP, 18 runs (160 atoms): 2,031 to 5,739 s each on 32 vCPUs (AMD EPYC, Intel Xeon).", "the T-matrix, and the Boltzmann equation in phono3py, 3 runs: 299 to 361 s each on 16 vCPUs (AMD EPYC, Intel Xeon).", "the scattering's phase shifts, for any resonances, 3 runs: 117 to 122 s each on 16 vCPUs (AMD EPYC).", "HSE06 relaxation in VASP, 2 runs (80 atoms): 987 to 1,890 s each on 32 vCPUs (AMD EPYC, Intel Xeon).", "HSE06 force constants in VASP, 13 runs (80 atoms): 1,374 to 2,428 s each on 32 vCPUs (AMD EPYC, Intel Xeon).", "PBEsol relaxation in VASP (80 atoms): 364 s on 16 vCPUs (AMD EPYC).", "PBEsol force constants in VASP, 2 runs (80 atoms): 2,120 to 3,023 s each on 16 vCPUs (AMD EPYC)."]}